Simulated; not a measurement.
{"formula": "Ti3Rh4Ga", "space_group": "Pmma", "property": "orbital make-up of the electronic states", "method": {"name": "r²SCAN, with Löwdin's projections of the states", "program": "our DFT code", "known_error": "In our tests on 61 crystals, our DFT code and VASP agreed within 0.05 eV on a centre and 1 point on a share nine times in ten, but another choice of orbitals often changes a share by 10 to 60% of itself, and typically moves a centre by 0.1 eV, or by 0.3 for an early metal's d and 0.7 for a metal's p."}, "notes": ["Our DFT code projects the states on free atoms' orbitals, made orthogonal by Löwdin's method, and our own script averages over energy, so counts and shares are approximate.", "A shell's centre is the mean energy of the middle 80% of its filled states, over all its element's atoms, and its marks are the means around their 10% and 90% points. Its count includes its share of the bonds, so a formally empty shell has one too.", "Energies are from the Fermi level, and states are counted down to −12 eV, or −17 for Ti 3d, Ga 4s and Ga 4p. A shell may have gaps between its marks, so its centre is a mean and needn't be a level. Weight in a distant band can pull a mark far out, and the centre too.", "Densities of states are of both spins, and are converged to about 5%, except beside narrow peaks and in dips. Those at the Fermi level are averaged over about 0.1 eV, so beside a steep edge they take in its tail.", "The rest of the states lies in shells that aren't named, such as most elements' outer s, or in no orbital, as between the atoms. Most metals' empty p shells aren't projected on, so their neighbours' counts and shares take in part of that weight."], "structure": {"cell": {"a": 8.852, "b": 5.848, "c": 4.462}, "sites": [["Ti", "2a", 0, 0, 0], ["Ti", "2e", 0.25, 0, 0.4636], ["Ti", "2f", 0.25, 0.5, 0.4459], ["Rh", "4h", 0, 0.247, 0.5], ["Rh", "4k", 0.25, 0.25, 0.9466], ["Ga", "2b", 0, 0.5, 0]], "relaxed_in": "r²SCAN", "starting_structure": "a calculated one from the Alexandria database"}, "values": {"filled_shells": {"Ti 3d": {"electrons_per_atom": 2.7, "centre_eV": -2.85, "lower_mark_eV": -5.0, "upper_mark_eV": -0.4}, "Rh 4d": {"electrons_per_atom": 8.3, "centre_eV": -3.43, "lower_mark_eV": -5.0, "upper_mark_eV": -1.7}, "Ga 4s": {"electrons_per_atom": 1.2, "centre_eV": -7.69, "lower_mark_eV": -9.0, "upper_mark_eV": -2.5}, "Ga 4p": {"electrons_per_atom": 2.5, "centre_eV": -3.92, "lower_mark_eV": -5.9, "upper_mark_eV": -0.9}}, "states_at_the_fermi_level_per_eV_per_atom": 0.75, "mean_states_per_eV_per_atom_in_ranges_from_the_fermi_level": {"−1.5 to 0 eV": 0.44, "−0.3 to 0 eV": 0.68, "0 to 0.3 eV": 0.9, "0 to 1.5 eV": 1.3}, "shares_at_the_fermi_level_percent": {"Ti 3d": 54, "Rh 4d": 33, "Ga 4p": 3, "the rest": 9}, "states_at_the_fermi_level_per_eV_per_atom_of_its_element": {"Ti 3d": 1.09, "Rh 4d": 0.49, "Ga 4s": 0.022, "Ga 4p": 0.21}}, "ground_state": {"method": "r²SCAN", "program": "our DFT code", "energy_above_hull_meV_per_atom": 47, "magnetic_order": "none"}, "notes_on_the_results": {"notes": ["Within 1.5 eV of the Fermi level the density of states, per eV and atom and averaged over about 0.1 eV, is highest (1.60) at +1.05 eV. Within 1.5 eV of the Fermi level it is lowest (0.22) at −0.75 eV."]}, "run_times": {"this_property": ["Our DFT code, r²SCAN single point with density of states (16 atoms, 192 k-points, 1,320-point k-mesh for the density of states): 70 s on 16 vCPUs (Intel Xeon)."]}}